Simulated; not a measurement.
{"material": "amorphous Al₅₅Si₄₅ oxide", "nominal_atomic_percent": {"Al": 20.18, "O": 63.3, "Si": 16.51}, "how_its_cells_were_made": "The learned potential PET-MAD-S 1.6 cooled 6 melts of about 99 atoms (starting temperature 3800 to 4000 K) at 83 to 87 K/ps, with its pressure corrected to DFT's, to 45% of their starting temperature, and then to 300 K in a few ps. VASP, in r²SCAN+rVV10 without spin, then relaxed each glass's atoms and volume at 0 K. Springs kept the hot anions from pairing. So fast a quench leaves more disorder than a real glass has, and the composition may really crystallise or unmix.", "cell": "Number 4 of 6. One cell's values scatter about the glass's.", "atoms_in_the_cell": {"Al": 20, "O": 62, "Si": 16}, "structure": {"method": "A learned potential's quench, last relaxed in r²SCAN+rVV10 by our DFT code.", "cubic_cell_side_angstrom": 10.705, "positions_angstrom": {"Al": [[8.19, 9.16, 9.51], [5.62, 8.99, 3.44], [9.91, 1.87, 1.14], [3.21, 8.35, 7.09], [6.45, 8.79, 0.88], [8.18, 8.12, 4.78], [2.77, 3.74, 4.11], [7.36, 2.92, 2.16], [3.39, 4.24, 7.33], [6.46, 0.8, 8.38], [9.26, 9.64, 1.89], [3.21, 8.82, 1.48], [2.02, 1.83, 7.89], [0.23, 3.82, 3.52], [5.45, 3.98, 5.6], [6.95, 5.79, 2.02], [8.82, 0.5, 4.0], [4.07, 1.91, 9.63], [8.95, 10.34, 6.83], [5.98, 0.85, 2.81]], "O": [[5.72, 4.79, 1.31], [8.45, 5.5, 1.14], [3.65, 3.77, 2.69], [5.44, 0.9, 9.74], [8.09, 9.5, 0.56], [0.25, 5.97, 0.69], [2.44, 5.66, 7.54], [5.64, 2.33, 1.95], [10.58, 10.37, 7.59], [1.2, 9.47, 9.7], [9.74, 0.58, 2.36], [7.55, 1.51, 3.25], [0.37, 1.08, 0.13], [7.44, 4.19, 5.96], [6.44, 6.85, 7.04], [8.33, 6.4, 4.55], [5.59, 0.24, 6.97], [3.6, 2.67, 8.07], [1.79, 10.59, 3.99], [5.86, 10.04, 1.98], [1.54, 5.04, 3.92], [3.11, 9.62, 5.94], [3.99, 8.58, 8.59], [6.54, 8.44, 9.76], [4.04, 7.22, 6.07], [5.14, 4.63, 7.34], [9.41, 3.47, 7.56], [10.65, 5.68, 8.31], [3.8, 8.96, 3.25], [8.91, 8.77, 6.15], [1.84, 7.88, 4.46], [4.59, 8.29, 0.46], [5.59, 5.55, 4.78], [10.45, 3.62, 1.85], [5.59, 10.67, 4.3], [7.42, 4.9, 8.52], [1.31, 7.98, 7.63], [8.35, 2.52, 0.85], [8.46, 9.4, 3.5], [2.13, 7.49, 1.62], [10.22, 0.83, 5.01], [7.83, 0.53, 5.63], [3.91, 3.15, 0.12], [9.98, 3.95, 10.1], [5.73, 2.32, 5.18], [7.94, 10.48, 8.38], [1.37, 2.53, 4.01], [10.49, 8.61, 1.35], [7.4, 4.38, 3.23], [7.03, 2.36, 7.84], [10.67, 6.77, 3.13], [3.58, 3.87, 5.6], [6.52, 7.53, 2.18], [0.41, 6.28, 5.84], [9.62, 4.03, 4.56], [9.63, 8.34, 9.02], [1.13, 3.27, 8.27], [2.5, 0.95, 9.39], [2.59, 10.36, 1.0], [5.2, 6.31, 9.35], [6.29, 8.13, 4.82], [1.81, 1.35, 6.27]], "Si": [[0.24, 9.08, 8.47], [0.55, 7.25, 1.63], [2.65, 9.29, 4.45], [5.54, 6.9, 5.66], [0.97, 6.55, 4.36], [7.84, 3.66, 7.52], [8.23, 4.82, 4.61], [6.08, 5.71, 8.14], [1.1, 1.08, 4.88], [9.84, 4.81, 0.75], [4.64, 3.59, 1.45], [4.97, 7.9, 9.61], [10.51, 4.07, 8.58], [1.61, 0.11, 10.51], [6.17, 0.82, 5.62], [1.01, 6.35, 7.34]]}}, "density": {"method": "The volume that VASP's r²SCAN+rVV10 gave after the learned potential's quench.", "known_error": "It was 4% from the measured density (root mean square) in 45 oxide glasses and dense films.", "g_per_cm3": 2.68}, "thermal_conductivity": {"method": "Calculated by the harmonic theory of Allen and Feldman, in r²SCAN+rVV10 without spin, by our plane-wave PAW DFT code. That relaxed the cell's atoms again at its volume, to 0.003 eV/Å, and found its force constants by perturbation theory, at 500 eV and Γ. They were interpolated to 4×4×4 wavevectors, with the long-ranged forces of the Born charges. A mode's diffusivity sums its couplings to the others by the heat flux, and we gave that sum's delta function a Gaussian's standard deviation of 1.5 meV, which is four spacings of the lower half of the modes. The modes have Bose–Einstein statistics, and the structure is frozen at every temperature. Anharmonicity, the long free paths of sound waves, any electrons' heat and a film's interfaces are left out.", "known_error": "It usually reads low, and it failed its check on films. For about 55 bulk oxide glasses at room temperature, it gave a median 0.8 of the measured value, and 0.65 to 1.1 for eight in ten. About a quarter of those were measured as diffusivities, which we multiplied by our own heat capacities. For 19 oxide and nitride films the median was 0.8 too, but that range was 0.5 to 1.6, and it predicted the changes between one laboratory's films no better than assuming none. In–Zn and In–Ga–Zn oxides read 0.45 to 0.75, and no oxide of Hf or Zr could be checked. Other temperatures are nearly unchecked, and the cold values can be much lower still, as Si₃N₄'s was at 100 K.", "at_300_k_w_per_m_k": 1.12, "along_x_y_and_z_at_300_k_w_per_m_k": [1.08, 1.18, 1.1], "by_temperature_w_per_m_k": {"100 K": 0.501, "150 K": 0.735, "200 K": 0.904, "250 K": 1.03, "300 K": 1.12, "400 K": 1.24, "500 K": 1.31, "600 K": 1.36}}, "dielectric_response": {"method": "Perturbation theory in r²SCAN+rVV10 by our DFT code, on a shifted 2×2×2 mesh, with the ions' part from the harmonic modes at Γ. One soft mode can dominate that part in a cell.", "known_error": "These weren't themselves checked against measurements. In 356 oxide cells both constants were a median 2% above those of a method in VASP, whose static constant erred by about 25% against measured oxides. That one was 1.6 to 1.8 times too high for five of nine films with much La or Zr, and only 0.4 to 0.6 of the four highest measured constants, those of Nb₂O₅, SrTa₂O₆, LaLuO₃ and a bismuth borate.", "electronic_dielectric_constant": 2.48, "static_dielectric_constant": 6.24, "mean_born_charges_e": {"Al": 2.71, "O": -1.7, "Si": 3.2}}, "run_times": ["r²SCAN+rVV10 relaxation, perturbation theory with a field and Allen–Feldman sums in our DFT code (98 atoms): 436 s on 16 vCPUs (AMD EPYC)."]}